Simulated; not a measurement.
{"formula": "Nb2Cr", "space_group": "I4/mmm", "property": "relaxed structure and formation energy", "method": {"name": "r²SCAN", "program": "dft", "known_error": "On magnetic metals in our tests, it missed measured formation enthalpies by 0.08 eV per atom and volumes by 2% on average. Its competing phases and elements may have used any of our builds. Put on one zero, their energies agreed within 0.13 meV per atom in nine of ten, but about one magnetic run in fifty ended in another state."}, "notes": ["A learned potential took the relaxation's first steps, and DFT finished it. No distortion of lower symmetry was looked for, except any that an order of spins or orbitals brings, so the crystal may be unstable against one.", "The hull is built from a list of measured and predicted phases of these elements, in the same method. Most of those were relaxed by a learned potential and then loosely by DFT, which in a few left the potential's cell as it was.", "In our tests the cohesive energies of 22 transition metals missed by 0.4 eV per atom on average, and a compound carries its elements' errors in proportion.", "The states at the Fermi level are averaged over about 0.1 eV.", "The formation energy is relative to bcc Nb and antiferromagnetic bcc Cr.", "Our list of phases has no other structure of this formula, so none was compared.", "r²SCAN puts the magnetic metals Cr, Fe and Co too low in energy beside many of their compounds, so one that has been made can seem unstable, most of all where that element is among its competing phases. In our tests, the formation energies of CoSb, Co₂P, Zr₂Co, HfCo₂, FeGe, FeSi and Cr₃Si lay about 0.1 to 0.2 eV per atom above measured ones, but those of Pt's alloys with Cr or Fe (CrPt₃, FePt, FePt₃ and Fe₃Pt) lay about as far below."], "caution": "Some of these results are doubtful; see the notes after them.", "values": {"formation_energy_eV_per_atom": 0.141, "energy_above_hull_meV_per_atom": 141, "cohesive_energy_eV_per_atom": 5.31, "band_gap_eV": 0.0, "states_at_fermi_level_per_eV_per_atom": 0.94, "unenhanced_sommerfeld_coefficient_mJ_per_K2_per_mol_of_atoms": 2.22, "density_g_per_cm3": 8.28, "volume_Å3_per_atom": 15.9, "magnetic_order": "ferromagnetic", "kind_of_order_is_decided_in_this_method": true, "net_moment_μB_per_formula_unit": 0.32, "dimensions_of_bonding": 3, "is_polar": false, "nearest_neighbours_Å": {"Nb–Cr": 2.68}, "neighbours": {"Nb": "4 Cr at 2.68 Å and 9 Nb (4 at 2.88, 1 at 3.03 and 4 at 3.13 Å)", "Cr": "8 Nb at 2.68 Å and 4 Cr at 3.13 Å"}, "lowest_mixture_of_other_formulas": [{"formula": "Nb", "share_of_atoms": 0.667}, {"formula": "Cr", "share_of_atoms": 0.333}], "energy_above_that_mixture_meV_per_atom": 141}, "structure": {"cell": {"a": 3.13, "c": 9.735}, "sites": [["Nb", "4e", 0, 0, 0.3443], ["Cr", "2a", 0, 0, 0]], "relaxed_in": "r²SCAN", "before_relaxation": {"source": "a guess, made by putting other elements into a known structure and scaling its cell", "space_group": "I4/mmm", "cell": {"a": 3.161, "c": 9.793}, "sites": [["Nb", "4e", 0, 0, 0.3436], ["Cr", "2a", 0, 0, 0]]}}, "notes_on_the_results": {"notes": ["DFT often gives a metal weak moments that the real one lacks, so this one's may not be real."]}, "run_times": {"relaxation_and_ground_state": ["The learned potential PET-OMat, first guess at the structure, which DFT may not use (3 atoms): 12 s on 4 vCPUs (AMD EPYC).", "r²SCAN single point, 9 runs: from 6 s (3 atoms, 200 k-points, spin-polarised) to 16 s (6 atoms, 288 k-points, spin-polarised, light settings) on 4 vCPUs (AMD EPYC), summing to 84 s.", "r²SCAN single point, 2 runs (12 atoms, 256 k-points, spin-polarised, light settings): 10 s each on 16 vCPUs (AMD EPYC).", "r²SCAN relaxation, 3 runs (3 atoms, 800 k-points): from 10 s (5 steps) to 21 s (spin-polarised, 8 steps) on 4 vCPUs (AMD EPYC), summing to 47 s.", "r²SCAN relaxation, 3 runs (3 atoms, 4,608 k-points): from 11 s (7 steps) to 20 s (spin-polarised, 6 steps) on 16 vCPUs (AMD EPYC), summing to 50 s.", "r²SCAN single point, 3 runs (spin-polarised, light settings): from 11 s (3 atoms, 576 k-points) to 95 s (6 atoms, 400 k-points) on 4 vCPUs (AMD EPYC), summing to 2.2 min.", "r²SCAN single point (12 atoms, 256 k-points, spin-polarised, light settings): 27 s on 16 vCPUs (AMD EPYC).", "r²SCAN single point with band energies (3 atoms, 4,608 k-points, bands at 387 k-points, spin-polarised): 12 s on 16 vCPUs (AMD EPYC).", "Together these used 47 vCPU-minutes."]}}